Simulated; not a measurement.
{"series": "H beside Sn on the Ga site of amorphous InGa₃Zn₂O₈ in a stack of amorphous HfO₂ on amorphous InGa₃Zn₂O₈, by its depth at interface 1, amorphous InGa₃Zn₂O₈ under amorphous HfO₂", "what_changes": "its depth, and with it the local bonds and strain, which differ from site to site", "about": "These values are gathered from the members' own records, and the series may have further members that aren't given here. A pair of members is compared in the methods that have both. The methods disagree on it if two put it in opposite orders, each by more than any stated margin, and it's otherwise too close to tell if one is within that margin. Signs are counted likewise. A percentage is null where the mean size is within the margin. Agreement between methods doesn't show that they're right.", "quantities": [{"quantity": "the binding energy against the free atoms or radicals, in eV, with the Fermi level at mid-gap in amorphous InGa₃Zn₂O₈", "methods_and_checks": ["Plane-wave PAW DFT, with waves that fade out about a cutoff of 510 eV and end at 561, the one k-point (¼, ¼, ¼) and 0.01 eV of Gaussian smearing. The meta-GGA r²SCAN and the screened hybrid HSE06 each relaxed all the atoms, at a fixed lattice. The learned potential PET-MAD proposed the forms. Each defect is in its lowest held charge, and a group such as OH is whole unless a note says otherwise. A layer's band edges are calculated apart, in the same functional on a k-mesh, and lined up by the potential at its inner atoms. They are the bulk material's, and lack a thin layer's confinement, though a monolayer's are those of the lone sheet. A crystal's have r²SCAN's shift from spin–orbit coupling, which nothing else has, and a glass's lie in the tails of its bands. Against 10 measured activation energies of H₂'s reaction with dangling bonds and of the H's loss, with zero-point terms, HSE06 was 0.35 eV off on average (16% of their size). That missed our marks, but beat predicting no change between like cases. The others' mean misses were: HISS 0.36 eV (17%), r²SCAN 0.39 eV (18%). At the Si and Ge of a channel, its barriers counted from H₂ in the gas were on average 0.33 eV too low (21%), and its energies to free an H atom 0.48 eV too high (18%). Some of the measured barriers count from H₂ dissolved in the oxide, which could move that first error by 0.1 eV (6%) either way. Those are all in Si, SiGe, SiC or SiO₂, and no other material's, passivant's or step's energy was checked. r²SCAN's anharmonic X–H stretches were on average 2.6% from 12 measured ones, some of them on free surfaces. That failed our check, as it did no better between like cases than predicting no change. Against 10 measured levels of dangling bonds at Si and SiC under SiO₂, HSE06 was 0.58 eV off on average (28% of the gap). That failed our check, as it did no better between like cases than predicting no change. On Si its +1/0 levels were on average 0.31 eV too low (28%), and its 0/−1 levels 0.13 eV too high (12%). On SiC those of a C adatom over a second-layer C, which may not be the measured centre, were 2.01 eV too high (62%). Against 46 measured levels of main-group defects in bulk crystals, placed in the middle of such stacks' channels, HSE06 gave a value for 43, and was 0.13 eV off on average (7% of the gap). That missed our marks, but beat predicting no change between like cases. Against 24 measured levels of transition metals placed likewise, HSE06 was 0.18 eV off on average (13% of the gap). That passed our check. Against 9 measured levels in insulators, which are less surely assigned, HSE06 gave a value for 7, and was 0.54 eV off on average (8% of the insulator's calculated gap), mostly too low. That missed our marks, but beat predicting no change between like cases. Against 36 measured valence offsets at insulators, HSE06 was 0.73 eV off on average (36% of their size), mostly too low. That missed our marks, but beat predicting no change between like cases. HSE06's isotropic hyperfine couplings were a median of 22% from 9 measured ones. That missed our marks, but beat predicting no change between like cases."], "members": [{"member": "at a depth of 1.2 Å (Ga15, which was bonded to five O)", "note": "At mid-gap HSE06 has the charge +1 when bare, and +2 with the passivant. This site's other passivants may count from the higher form, so their energies needn't compare with these. Bare: In HSE06 these atoms have left their sites in the clean stack, by up to 1.8 Å: in charge +1, Zn41 and Zn42; in charge −1, O82. The energies and levels of such a charge include that rearrangement. Bare: In HSE06's charge +1 and −1 the stack has rebonded well beyond the defect, and an atom over 5 Å away has moved by over 1 Å. Its energy and levels include that rearrangement. With the passivant: In HSE06 these atoms have left their sites in the clean stack, by up to 1.8 Å: in charge +2, Zn41 and Zn42; in charge 0, O82. The energies and levels of such a charge include that rearrangement. With the passivant: In charge +1 the atoms ended in different forms in HSE06 and r²SCAN, so part of their difference is one of structure. With the passivant: In HSE06's charge +2 the stack has rebonded well beyond the defect, and an atom over 5 Å away has moved by over 1 Å. Its energy and levels include that rearrangement.", "HSE06": 4.35, "HISS": 4.44, "r²SCAN": 4.07}, {"member": "at a depth of 2.6 Å (Ga12, which was bonded to four O)", "note": "At mid-gap HSE06 has the charge +1 when bare, and +2 with the passivant. With the passivant: In HSE06 these atoms have left their sites in the clean stack, by up to 1.6 Å: in charge +2, Zn42 and O218. The energies and levels of such a charge include that rearrangement. With the passivant: In HSE06's charge +2 the stack has rebonded well beyond the defect, and an atom over 5 Å away has moved by over 1 Å. Its energy and levels include that rearrangement."}, {"member": "at a depth of 6.3 Å (Ga8, which was bonded to five O)", "note": "At mid-gap HSE06 has the charge +1 when bare, and +2 with the passivant.", "HSE06": 4.08, "HISS": 4.15, "r²SCAN": 3.76}]}, {"quantity": "the energy that passivation takes up, in eV, with atoms exchanged with their elements and the Fermi level at mid-gap in amorphous InGa₃Zn₂O₈"}]}